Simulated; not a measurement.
{"formula": "HfZrIr4Zn2", "space_group": "P4/mmm", "property": "Bader charges", "method": {"name": "r²SCAN, with Bader's analysis of the density", "program": "our DFT code", "known_error": "In our tests on over 100 crystals, our DFT code's and VASP's mean charges of an element differed by 0.01 e in the median, and by about 0.3 e at most, in perchlorates, where our DFT code's match a calculation with all the electrons."}, "notes": ["A Bader charge is not an oxidation state: in a salt it's usually smaller, and in an alloy it also counts how the atoms share the space.", "Our own script averages the atoms' charges, and gives any maximum of the density on a bond between two like atoms of a non-metal or metalloid to those atoms.", "Electrons between the atoms, as in an electride, count as an atom's unless the density has a maximum there.", "The values leave out spin–orbit coupling."], "structure": {"cell": {"a": 4.445, "c": 6.285}, "sites": [["Hf", "1a", 0, 0, 0], ["Zr", "1d", 0.5, 0.5, 0.5], ["Ir", "4i", 0, 0.5, 0.2481], ["Zn", "1b", 0, 0, 0.5], ["Zn", "1c", 0.5, 0.5, 0]], "relaxed_in": "r²SCAN", "starting_structure": "a calculated one from the Open Quantum Materials Database"}, "values": {"mean_charges_e": {"Hf": 1.84, "Zr": 1.81, "Ir": -1.16, "Zn": 0.49}, "mean_basin_volumes_Å3": {"Hf": 11.3, "Zr": 11.4, "Ir": 20.0, "Zn": 10.8}}, "ground_state": {"method": "r²SCAN", "program": "our DFT code", "energy_above_hull_meV_per_atom": 0, "magnetic_order": "none"}, "run_times": {"this_property": ["Our DFT code, r²SCAN single point with Bader charges (8 atoms, 720 k-points): 24 s on 4 vCPUs (AMD EPYC)."]}}